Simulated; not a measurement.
{"formula": "Sr6GaN5", "space_group": "P6_3/mcm", "property": "infrared spectrum", "method": {"name": "r²SCAN, from the harmonic vibrations at Γ and the Born charges", "program": "dft", "known_error": "In our tests of r²SCAN on 200 measured infrared and Raman lines of 41 crystals, half of the frequencies were within 1.6% and nine in ten within 7%, soft ones worst, but no intensity was compared with a measurement."}, "notes": ["Only a few kinds of bond are examined in naming a mode's motion, so it may also stretch others.", "The lines are at their harmonic, transverse frequencies. Stability away from Γ wasn't calculated. Intensities are areas, averaged over directions and for a mole of the formula as it's written. A relative one has the largest as 100, and is null where symmetry forbids the line. Brackets give the direction of the field that is absorbed. Only the main shares of the kinetic energy are given."], "structure": {"cell": {"a": 6.671, "c": 12.989}, "sites": [["Sr", "12k", 0.4077, 0, 0.1241], ["Ga", "2a", 0, 0, 0.25], ["N", "4d", "1/3", "2/3", 0], ["N", "6g", 0.7161, 0, 0.25]], "relaxed_in": "r²SCAN", "starting_structure": "a measured one from the Crystallography Open Database"}, "values": {"infrared_active_lines": 10, "strongest_line_cm-1": 287, "its_intensity_km_per_mol": 3552, "total_intensity_km_per_mol": 9604, "highest_polar_longitudinal_frequency_cm-1": 637, "lines": [{"frequency_cm-1": 45, "symmetry": "E2u", "relative_intensity": null, "raman_active": false, "kinetic_energy": "Sr 94%"}, {"frequency_cm-1": 61, "symmetry": "E2g", "relative_intensity": null, "raman_active": true, "kinetic_energy": "Sr 76%, Ga 16%"}, {"frequency_cm-1": 75, "symmetry": "E1g", "relative_intensity": null, "raman_active": true, "kinetic_energy": "Sr 97%"}, {"frequency_cm-1": 79, "symmetry": "E2u", "relative_intensity": null, "raman_active": false, "kinetic_energy": "Sr 98%"}, {"frequency_cm-1": 86, "symmetry": "A2u (∥ c)", "relative_intensity": 0, "raman_active": false, "kinetic_energy": "Sr 92%"}, {"frequency_cm-1": 93, "symmetry": "B2g", "relative_intensity": null, "raman_active": false, "kinetic_energy": "Sr 93%"}, {"frequency_cm-1": 111, "symmetry": "B1u", "relative_intensity": null, "raman_active": false, "kinetic_energy": "Sr 100%"}, {"frequency_cm-1": 113, "symmetry": "E1g", "relative_intensity": null, "raman_active": true, "kinetic_energy": "Sr 98%"}, {"frequency_cm-1": 117, "symmetry": "A1g", "relative_intensity": null, "raman_active": true, "kinetic_energy": "Sr 100%"}, {"frequency_cm-1": 123, "symmetry": "B2g", "relative_intensity": null, "raman_active": false, "kinetic_energy": "Sr 48%, Ga 44%"}, {"frequency_cm-1": 127, "symmetry": "E2g", "relative_intensity": null, "raman_active": true, "kinetic_energy": "Sr 78%, Ga 16%"}, {"frequency_cm-1": 128, "symmetry": "E1u (⊥ c)", "relative_intensity": 6, "raman_active": false, "kinetic_energy": "Sr 64%, Ga 27%"}, {"frequency_cm-1": 139, "symmetry": "B1u", "relative_intensity": null, "raman_active": false, "kinetic_energy": "Sr 93%"}, {"frequency_cm-1": 139, "symmetry": "E1u (⊥ c)", "relative_intensity": 3, "raman_active": false, "kinetic_energy": "Sr 94%"}, {"frequency_cm-1": 150, "symmetry": "E1g", "relative_intensity": null, "raman_active": true, "kinetic_energy": "Sr 92%"}, {"frequency_cm-1": 152, "symmetry": "E2u", "relative_intensity": null, "raman_active": false, "kinetic_energy": "Sr 97%"}, {"frequency_cm-1": 154, "symmetry": "A2u (∥ c)", "relative_intensity": 14, "raman_active": false, "kinetic_energy": "Ga 66%, Sr 23%", "motion": "shifts GaN₃ groups"}, {"frequency_cm-1": 160, "symmetry": "A2g", "relative_intensity": null, "raman_active": false, "kinetic_energy": "Sr 76%, N 24%"}, {"frequency_cm-1": 162, "symmetry": "E2g", "relative_intensity": null, "raman_active": true, "kinetic_energy": "Sr 83%"}, {"frequency_cm-1": 166, "symmetry": "B1g", "relative_intensity": null, "raman_active": false, "kinetic_energy": "Sr 97%"}, {"frequency_cm-1": 175, "symmetry": "B2u", "relative_intensity": null, "raman_active": false, "kinetic_energy": "Sr 66%, N 34%"}, {"frequency_cm-1": 188, "symmetry": "A1u", "relative_intensity": null, "raman_active": false, "kinetic_energy": "Sr 100%"}, {"frequency_cm-1": 192, "symmetry": "E2g", "relative_intensity": null, "raman_active": true, "kinetic_energy": "Sr 59%, N 25%, Ga 16%"}, {"frequency_cm-1": 192, "symmetry": "E1u (⊥ c)", "relative_intensity": 17, "raman_active": false, "kinetic_energy": "Sr 54%, N 24%, Ga 22%"}, {"frequency_cm-1": 195, "symmetry": "B2g", "relative_intensity": null, "raman_active": false, "kinetic_energy": "Sr 53%, Ga 47%"}, {"frequency_cm-1": 212, "symmetry": "A1g", "relative_intensity": null, "raman_active": true, "kinetic_energy": "Sr 100%"}, {"frequency_cm-1": 218, "symmetry": "E1g", "relative_intensity": null, "raman_active": true, "kinetic_energy": "N 87%", "motion": "turns GaN₃ groups"}, {"frequency_cm-1": 220, "symmetry": "E2u", "relative_intensity": null, "raman_active": false, "kinetic_energy": "N 94%", "motion": "turns GaN₃ groups"}, {"frequency_cm-1": 234, "symmetry": "A2g", "relative_intensity": null, "raman_active": false, "kinetic_energy": "N 79%, Sr 21%", "motion": "turns GaN₃ groups"}, {"frequency_cm-1": 241, "symmetry": "B2u", "relative_intensity": null, "raman_active": false, "kinetic_energy": "N 66%, Sr 34%", "motion": "turns GaN₃ groups"}, {"frequency_cm-1": 270, "symmetry": "A2u (∥ c)", "relative_intensity": 53, "raman_active": false, "kinetic_energy": "N 80%, Ga 15%", "motion": "bends GaN₃ groups"}, {"frequency_cm-1": 287, "symmetry": "E1u (⊥ c)", "relative_intensity": 100, "raman_active": false, "kinetic_energy": "N 86%"}, {"frequency_cm-1": 297, "symmetry": "E2g", "relative_intensity": null, "raman_active": true, "kinetic_energy": "N 75%, Ga 22%", "motion": "bends GaN₃ groups"}, {"frequency_cm-1": 300, "symmetry": "B1g", "relative_intensity": null, "raman_active": false, "kinetic_energy": "N 97%"}, {"frequency_cm-1": 300, "symmetry": "A2g", "relative_intensity": null, "raman_active": false, "kinetic_energy": "N 97%"}, {"frequency_cm-1": 305, "symmetry": "E2u", "relative_intensity": null, "raman_active": false, "kinetic_energy": "N 95%"}, {"frequency_cm-1": 330, "symmetry": "E1u (⊥ c)", "relative_intensity": 0, "raman_active": false, "kinetic_energy": "N 81%, Ga 15%", "motion": "bends GaN₃ groups"}, {"frequency_cm-1": 376, "symmetry": "B2g", "relative_intensity": null, "raman_active": false, "kinetic_energy": "N 91%", "motion": "bends GaN₃ groups"}, {"frequency_cm-1": 378, "symmetry": "E1g", "relative_intensity": null, "raman_active": true, "kinetic_energy": "N 100%"}, {"frequency_cm-1": 386, "symmetry": "E2g", "relative_intensity": null, "raman_active": true, "kinetic_energy": "N 94%"}, {"frequency_cm-1": 434, "symmetry": "A2u (∥ c)", "relative_intensity": 11, "raman_active": false, "kinetic_energy": "N 99%"}, {"frequency_cm-1": 482, "symmetry": "B1u", "relative_intensity": null, "raman_active": false, "kinetic_energy": "N 94%"}, {"frequency_cm-1": 592, "symmetry": "E1u (⊥ c)", "relative_intensity": 65, "raman_active": false, "kinetic_energy": "N 86%", "motion": "stretches Ga–N antisymmetrically"}, {"frequency_cm-1": 594, "symmetry": "E2g", "relative_intensity": null, "raman_active": true, "kinetic_energy": "N 86%", "motion": "stretches Ga–N antisymmetrically"}, {"frequency_cm-1": 645, "symmetry": "B1u", "relative_intensity": null, "raman_active": false, "kinetic_energy": "N 100%", "motion": "stretches Ga–N symmetrically"}, {"frequency_cm-1": 646, "symmetry": "A1g", "relative_intensity": null, "raman_active": true, "kinetic_energy": "N 100%", "motion": "stretches Ga–N symmetrically"}]}, "ground_state": {"method": "r²SCAN", "program": "dft", "energy_above_hull_meV_per_atom": 0, "magnetic_order": "none"}, "notes_on_the_results": {"notes": ["By symmetry, the optical modes are 3A1g + 5E1g + 7E2g, seen in Raman spectra alone; 4A2u + 6E1u, seen in infrared spectra alone; and A1u + 3A2g + 2B1g + 4B1u + 4B2g + 2B2u + 5E2u, seen in neither.", "The Born charges, as means over directions and each element's atoms, are 2.09 for Sr, 1.59 for Ga and −2.82 for N. A line's dipole needn't follow from the mean Born charges, since their principal values run from −0.56 to 2.66 for Ga and from −3.41 to −2.18 for N.", "The remaining notes are on the crystal's structure and ground state.", "At its size, the gap in r²SCAN is typically 20 to 40% too narrow, by our tests, and can be under half the real one."]}, "run_times": {"this_property": ["r²SCAN DFPT Γ-point phonons, permittivity and Born charges with their ground state (24 atoms, 108 k-points, further k-points of its own for the field's response): 3.0 min on 16 vCPUs (AMD EPYC)."]}}